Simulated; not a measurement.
{"formula": "EuIF", "space_group": "P4/nmm", "property": "magnetic ordering temperature, exchange couplings and magnons", "method": {"name": "r²SCAN+U (U = 5.4 eV on Eu) linear response, with a classical Monte Carlo", "program": "The DFT code and UppASD 6.0.2", "known_error": "It gave 0.5 to 2.9 times the measured one, and came within a quarter for none."}, "notes": ["These values belong to the calculated collinear order, which may well not be the real one, and another order would have others.", "The spins are turned slightly, with all the electrons free to relax, and the energy is mapped on E = −Σ J e·e over pairs of unit vectors, so a positive J favours parallel spins.", "The model leaves out anisotropy, which can hold a collinear order against a small gain.", "The Curie–Weiss temperature is much rougher than an ordering temperature, and can have the wrong sign where couplings compete.", "A coupling's neighbours are the number of such pairs that an atom of its first site has, on average.", "With the same couplings, quantum spins S would have mean-field and Curie–Weiss temperatures (S + 1)/S times as large as these classical ones.", "The model leaves out the spins' dipolar energy, which matters where they order at a few kelvin.", "With a U the couplings and magnons may still be too strong. Classical spins order too low, which can hide that in the temperature.", "The values leave out spin–orbit coupling.", "The remaining notes are on the crystal's structure and ground state.", "r²SCAN can make the volume of a compound of divalent Eu 5% too small.", "r²SCAN puts europium's filled 4f states too high, so the real gap may be much wider than r²SCAN's.", "With spin–orbit coupling a gap in r²SCAN+rVV10 is usually too narrow, so it needn't be nearer the real one than the gap without.", "r²SCAN+rVV10 can choose the wrong magnetic order, or give one to a crystal that really has none."], "caution": "Some of these results are doubtful; see the notes after them.", "structure": {"origin_choice": 2, "cell": {"a": 4.197, "c": 8.772}, "sites": [["Eu", "2c", 0.25, 0.25, 0.1547], ["I", "2c", 0.25, 0.25, 0.6678], ["F", "2a", 0.75, 0.25, 0]], "relaxed_in": "r²SCAN+rVV10", "starting_structure": "a calculated one from the Alexandria database"}, "values": {"curie_temperature_K": null, "mean_field_temperature_K": null, "curie_weiss_temperature_K": -3.4, "model_keeps_the_order": false, "magnon_bandwidth_meV": null, "mean_spins_with_what_they_induce_μB": {"Eu": 7.0}, "chief_couplings": [{"pair": "Eu–Eu", "distance_Å": 4.02, "neighbours": 4, "J_meV": -0.09}, {"pair": "Eu–Eu", "distance_Å": 4.2, "neighbours": 4, "J_meV": -0.1}, {"pair": "Eu–Eu", "distance_Å": 5.94, "neighbours": 4, "J_meV": -0.04}, {"pair": "Eu–Eu", "distance_Å": 6.75, "neighbours": 4, "J_meV": 0.01}]}, "ground_state": {"method": "r²SCAN+rVV10", "program": "dft", "energy_above_hull_meV_per_atom": 0, "magnetic_order": "ferromagnetic", "kind_of_order_is_decided_in_this_method": false}, "notes_on_the_results": {"notes": ["Europium's couplings are weak, so they can be sensitive to the PAW data, to the U, and to the orbitals on which that acts, which here are orthogonalised pseudo-atomic ones.", "In this calculation it is an insulator.", "All of one atom's couplings add up to: Eu −0.87 meV. The model fades them out between 7 and 14 Å, and each sum is of the faded ones, though the chief couplings are given whole.", "Cooled in UppASD, the model ends in a spiral with a period of about 6.2 Å, 0.57 meV per spin below this order. In that state the Eu–Eu pairs at 4.02 Å that are parallel in this order have a mean cosine of −0.25, and the Eu–Eu pairs at 4.20 Å that are parallel in this order have a mean cosine of −0.50.", "In a classical Monte Carlo (UppASD) the cooled state orders at 0.34 K, against 1.0 K in mean field. Since that state isn't the collinear order that was calculated, neither of its temperatures is given as a value. Couplings from small turns may not hold so far from the calculated order, so they suggest only that turning some spins would lower it. The order's stiffness depends on distant couplings, which fade out of the model between 7 and 14 Å, so the Monte Carlo's figure is rough.", "The response is on a k-mesh of 128 points, with a smearing of 0.05 eV.", "The remaining notes are on the crystal's structure and ground state.", "The magnetic order is undecided, since the lowest states are too close to rank with confidence.", "The gap depends on the order: in r²SCAN+rVV10 and on the same k-points, another state, with opposed spins and no net moment, has a gap that is 0.16 eV wider."]}, "run_times": {"this_property": ["r²SCAN+U single point (6 atoms, 100 k-points, spin-polarised, light settings): 15 s on 4 vCPUs (Intel Xeon).", "r²SCAN+U single point with exchange couplings (6 atoms, 128 k-points, spin-polarised): 12 min on 4 vCPUs (Intel Xeon).", "UppASD, classical Heisenberg Monte Carlo temperature scan with the model's ground state (2 spins and 154 couplings per cell, supercells of some thousands of spins): 2.0 min on 2 vCPUs (AMD EPYC).", "Together these used 51 vCPU-minutes."]}}